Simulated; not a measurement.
{"formula": "NiCuGa4", "space_group": "I4/mcm", "property": "plasma frequency and Fermi velocity", "method": {"name": "r²SCAN", "program": "The DFT code and BoltzTraP2 26.3.1", "known_error": "In our tests on 28 metals, its plasma frequencies missed the measured ones by 13% in the median and were mostly too high, most of all in the magnets Fe and FeSn, at 1.7 and 2.6 times the measured."}, "notes": ["BoltzTraP2 interpolated the bands from 15376 irreducible k-points. The sums over the Fermi surface are at 300 K, without spin–orbit coupling. The plasma frequency is Drude's, unscreened. All electrons are taken to have one mean free path λ, which isn't calculated. Correlations that make electrons heavier are left out."], "values": {"plasma_frequency_eV": 6.52, "rms_fermi_velocity_1e5_m_per_s": 7.68, "resistivity_times_mean_free_path_1e-16_ohm_m2": 9.34, "lowest_plasma_frequency_eV": 6.51, "highest_plasma_frequency_eV": 6.52, "resistivity_times_mean_free_path_along_best_axis_1e-16_ohm_m2": 9.1, "resistivity_times_mean_free_path_along_worst_axis_1e-16_ohm_m2": 9.47}, "structure": {"cell": {"a": 5.951, "c": 9.878}, "sites": [["Ni", "4a", 0, 0, 0.25], ["Cu", "4c", 0, 0, 0], ["Ga", "16l", 0.1596, 0.6596, 0.136]], "relaxed_in": "r²SCAN", "starting_structure": "a calculated one from the Alexandria database"}, "ground_state": {"method": "r²SCAN", "program": "dft", "energy_above_hull_meV_per_atom": 72, "magnetic_order": "none"}, "notes_on_the_results": {"notes": ["The plasma frequency is 6.52 eV in the ab plane and 6.51 along c, with a root mean square of 6.52. On their own k-mesh, these sums have 0.40 states per eV and atom at the Fermi level.", "The resistivity times λ is 9.47 × 10⁻¹⁶ Ω m² in the ab plane and 9.10 along c, with a harmonic mean of 9.34."]}, "run_times": {"this_property": ["r²SCAN single point with band energies (12 atoms, 245 k-points, bands at 50 k-points): 22 s on 4 vCPUs (AMD EPYC).", "r²SCAN single point with band energies, 27 runs (12 atoms, 245 k-points): from 10 s (bands at 114 k-points) to 52 s (bands at 1,281 k-points) on 16 vCPUs (AMD EPYC), summing to 15 min.", "BoltzTraP2, band interpolation and Boltzmann transport, 5 runs (12 atoms): from 8 s (6 bands, 50 irreducible k-points) to 39 s (5 bands, 1,881 irreducible k-points) on 4 vCPUs (AMD EPYC), summing to 82 s.", "BoltzTraP2, band interpolation and Boltzmann transport, 2 runs (12 atoms, 6 bands): 3.4 min (5,169 irreducible k-points) and 21 min (15,376 irreducible k-points) on 32 vCPUs (AMD EPYC).", "Together these used 17 vCPU-hours."]}}